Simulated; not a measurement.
{"formula": "ErNi10Si2", "space_group": "P4/nmm", "property": "Bader charges", "method": {"name": "r²SCAN, with Bader's analysis of the density", "program": "our DFT code", "known_error": "In our tests on ten compounds of lanthanides with 4f in the core, our DFT code's charge on the lanthanide was 0.03 to 0.08 e higher than VASP's, and no other element's differed by more."}, "notes": ["Sites are numbered by element in the order of the structure's list, and are given only where an element's atoms differ by 0.05 e or more.", "A Bader charge is not an oxidation state: in a salt it's usually smaller, and in an alloy it also counts how the atoms share the space.", "Our own script averages the atoms' charges, and gives any maximum of the density on a bond between two like atoms of a non-metal or metalloid to those atoms.", "Electrons between the atoms, as in an electride, count as an atom's unless the density has a maximum there.", "The remaining notes are on the crystal's structure and ground state.", "Er is calculated as trivalent, with its 4f electrons held in the core, so their moment and levels are left out. Its PAW file is pslibrary's, regenerated with an added f projector that was set by agreement with VASP."], "caution": "The crystal's structure or ground state is in some doubt; see the notes after the results.", "values": {"mean_charges_e": {"Er": 1.67, "Ni": -0.24, "Si": 0.38}, "charges_of_unlike_sites_e": {"Ni1": -0.33, "Ni2": -0.35, "Ni3": -0.09}, "mean_basin_volumes_Å3": {"Er": 13.6, "Ni": 11.5, "Si": 10.8}}, "structure": {"origin_choice": 2, "cell": {"a": 8.067, "c": 4.627}, "sites": [["Er", "2c", 0.25, 0.25, 0.2207], ["Ni", "4d", 0, 0, 0], ["Ni", "8i", 0.25, 0.0266, 0.7295], ["Ni", "8i", 0.25, 0.6028, 0.2391], ["Si", "4e", 0, 0, 0.5]], "relaxed_in": "r²SCAN", "starting_structure": "a measured one from the Crystallography Open Database"}, "ground_state": {"method": "r²SCAN", "program": "our DFT code", "energy_above_hull_meV_per_atom": 8, "magnetic_order_without_4f_moments": "ferromagnetic", "kind_of_order_is_decided_in_this_method": false}, "notes_on_the_results": {"notes": ["The remaining notes are on the crystal's structure and ground state.", "The magnetic order is undecided, since the lowest states are too close to rank with confidence. DFT often gives a metal weak moments, outside its 4f shells, that the real one lacks, so this one's may not be real. In the real crystal, ordered 4f spins can induce such weak moments, and set their order."]}, "run_times": {"this_property": ["Our DFT code, r²SCAN single point with Bader charges (26 atoms, 300 k-points, spin-polarised): 2.9 min on 16 vCPUs (AMD EPYC)."]}}